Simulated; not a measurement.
{"formula": "PS3F", "space_group": "Pc", "property": "spin–orbit splittings at the band edges", "method": {"name": "r²SCAN with spin–orbit coupling", "program": "dft", "known_error": "In our tests on 11 semiconductors with no atom heavier than tellurium, r²SCAN's split-off energies were typically 5% under the measured ones (in Carrier and Wei, arXiv:cond-mat/0403409), while its gaps are usually too narrow, and its spin splittings have had only one test against measurement (Sakano et al., arXiv:1205.3005)."}, "notes": ["The bands, and so the gap, were made self-consistent with spin–orbit coupling, with no atom moved.", "Coordinates of k are in the reciprocal axes of the conventional cell.", "The remaining notes are on the crystal's structure and ground state.", "The gap in r²SCAN+rVV10 is typically 20 to 30% too narrow, by our tests."], "caution": "The crystal's structure or ground state is in some doubt; see the notes after the results.", "structure": {"cell": {"a": 6.504, "b": 6.433, "c": 6.952, "beta": 129.59}, "sites": [["P", "2a", 0, 0.1981, 0], ["S", "2a", -0.0834, 0.1189, 0.5126], ["S", "2a", 0.2225, 0.2119, 0.872], ["S", "2a", 0.6892, 0.3665, 0.829], ["F", "2a", 0.2371, 0.2566, 0.2774]], "relaxed_in": "r²SCAN+rVV10", "starting_structure": "a calculated one from the Alexandria database"}, "values": {"r²SCAN_gap_without_the_coupling_eV": 2.34, "r²SCAN_gap_with_the_coupling_eV": 2.34, "valence_top_at": "near k = (0.06, 0, −0.51)", "conduction_bottom_at": "near k = (0.47, 0.01, 0.03)", "valence_spin_splitting_meV": 3, "conduction_spin_splitting_meV": 1, "conduction_spin_splitting_coefficient_α_eV_Å": "under 0.05"}, "ground_state": {"method": "r²SCAN+rVV10", "program": "dft", "energy_above_hull_meV_per_atom": 79, "magnetic_order": "none"}, "notes_on_the_results": {"notes": ["Without the coupling, neither edge is a threefold level that lies clear of the other bands, so no split-off energy is given.", "Spins at the valence edge: the band's two branches lie 3.3 meV apart. The edge lies 0.071 Å⁻¹ from the zone-boundary point k = (0, 0, 0.5), where time reversal makes them meet, and 19 meV higher than the band there. That is more than the splitting, so the edge has been moved by something else, and no linear coefficient describes it.", "Spins at the conduction edge: the band's two branches lie 1.3 meV apart. The edge lies 0.037 Å⁻¹ from the zone-boundary point k = (0.5, 0, 0), where time reversal makes them meet, and under 1 meV lower than the band there. Near that point they have no splitting that is linear in k, or one with a coefficient under 0.05 eV Å. The fit gives about 0.021, which is too small to be resolved here.", "The remaining notes are on the crystal's structure and ground state.", "The crystal's relaxation moved far from the starting structure."]}, "run_times": {"this_property": ["r²SCAN single point, 2 runs (10 atoms): 9 s (48 k-points) and 14 s (180 k-points) on 4 vCPUs (AMD EPYC).", "r²SCAN single point with band energies (10 atoms, 48 k-points, bands at 114 k-points): 9 s on 16 vCPUs (AMD EPYC).", "r²SCAN single point with band energies, 2 runs (10 atoms, 48 k-points): 17 s (bands at 40 k-points) and 18 s (bands at 54 k-points) on 4 vCPUs (AMD EPYC).", "r²SCAN+SOC single point with band energies (10 atoms, 48 k-points, with a search for the band edges over many further k-points): 25 s on 16 vCPUs (AMD EPYC).", "Together these used 13 vCPU-minutes."]}}